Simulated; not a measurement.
{"formula": "Ni2MnSn", "space_group": "Fm-3m", "property": "relaxed structure and formation energy", "method": {"name": "r²SCAN", "program": "dft", "known_error": "On magnetic metals in our tests, it missed measured formation enthalpies by 0.08 eV per atom and volumes by 2% on average."}, "notes": ["A learned potential took the relaxation's first steps, and DFT finished it. No distortion of lower symmetry was looked for, except any that an order of spins or orbitals brings, so the crystal may be unstable against one.", "The values with spin–orbit coupling rest on a further run, with no atom moved and the spins started along c. All the others leave it out.", "The hull is built from a list of measured and predicted phases of these elements, in the same method. Most of those were relaxed by a learned potential and then loosely by DFT, which in a few left the potential's cell as it was.", "In our tests the cohesive energies of 22 transition metals missed by 0.4 eV per atom on average, and a compound carries its elements' errors in proportion.", "The states at the Fermi level are averaged over about 0.1 eV.", "Our list of phases has no other structure of this formula, so none was compared.", "r²SCAN puts grey tin, the reference for Sn, about 0.1 eV per atom too far below white tin, the metal (against the real difference in Mehl et al., arXiv:2010.07168). So a metal's formation energy can be about 0.1 eV too high for each Sn atom, as our fit to measured intermetallics also finds, with a wide scatter. That changes its energy above the hull only where elemental Sn is a competing phase.", "r²SCAN can give a metal moments that are too large, or that the real one lacks, and can choose the wrong order."], "values": {"formation_energy_eV_per_atom": -0.241, "energy_above_hull_meV_per_atom": 10, "cohesive_energy_eV_per_atom": 4.19, "band_gap_eV": 0.0, "states_at_fermi_level_per_eV_per_atom": 0.5, "unenhanced_sommerfeld_coefficient_mJ_per_K2_per_mol_of_atoms": 1.18, "density_g_per_cm3": 8.86, "volume_Å3_per_atom": 13.63, "magnetic_order": "ferromagnetic", "kind_of_order_is_decided_in_this_method": true, "net_moment_μB_per_formula_unit": 4.43, "formation_energy_with_spin_orbit_eV_per_atom": -0.239, "band_gap_with_spin_orbit_eV": 0.0, "states_at_fermi_level_with_spin_orbit_per_eV_per_atom": 0.51, "dimensions_of_bonding": 3, "is_polar": false, "nearest_neighbours_Å": {"Ni–Mn": 2.61, "Ni–Sn": 2.61}, "neighbours": {"Ni": "4 Mn at 2.61 Å, 4 Sn at 2.61 Å and 6 Ni at 3.01 Å", "Mn": "8 Ni at 2.61 Å and 6 Sn at 3.01 Å", "Sn": "8 Ni at 2.61 Å and 6 Mn at 3.01 Å"}, "lowest_mixture_of_other_formulas": [{"formula": "MnNi", "space_group": "Pm-3m", "share_of_atoms": 0.5, "formation_energy_eV_per_atom": -0.292, "structure_is_from": "the Materials Project"}, {"formula": "NiSn", "space_group": "P6_3/mmc", "share_of_atoms": 0.5, "formation_energy_eV_per_atom": -0.21}], "energy_above_that_mixture_meV_per_atom": 10}, "measured": ["Measured at an unlisted temperature: a = 6.060 Å (Physica Status Solidi, Sectio A: Applied Research 76, K117, 1983; COD 1537755). The relaxed volume is 2.0% smaller.", "The measured enthalpy of formation is −0.308 ± 0.03 eV per atom, by high-temperature direct reaction calorimetry, taken here to be of the form with space group Fm-3m (Yin et al., Journal of Alloys and Compounds, 2015).", "The measured magnetic order of its Mn atoms is ferromagnetic, at 3 K, by SQUID magnetometry, on a polycrystal (Malik et al., arXiv:2201.05283, 2022).", "The measured net moment is 4.05 μB per formula unit (quoted by Kurtulus et al., arXiv:cond-mat/0406588, 2004).", "The measured Curie temperature of its Mn atoms is about 340 K, by SQUID magnetometry, on a polycrystal (Malik et al., arXiv:2201.05283, 2022).", "The measured Weiss temperature is 356 K (quoted by Kanomata et al., Metals, 2025).", "The measured spin-wave stiffness is 150 meV Å², by inelastic neutron scattering (quoted by Bose et al., arXiv:1008.4060, 2010).", "The measured hyperfine field of its Sn atoms is 9.5 T, at 10 K, by Mössbauer spectroscopy (Brooks and Williams, Journal of Physics F: Metal Physics, 1974).", "A measured enthalpy of formation is usually for about 298 K, and from the elements in their standard states. It includes zero-point motion and the heat that the compound and its elements take up from 0 K, which a calculated formation energy leaves out.", "A real order can be non-collinear, or repeat over a longer distance than any of the few arrangements that are calculated.", "A measured moment includes the orbital part, which a calculation without spin–orbit coupling leaves out.", "Measured: formation enthalpy -119 kJ/mol (give or take 0.03, by high-temperature direct reaction calorimetry).", "Measured: formation enthalpy -118.8 kJ/mol (298 K, direct reaction calorimetry).", "Measured: formation enthalpy -0.308 eV per atom (give or take 0.03, by high-temperature direct reaction calorimetry).", "Measured: saturation moment per atom 1.012 μB (saturation magnetisation).", "Measured: saturation moment per atom 1.002 μB (low-temperature magnetization).", "Measured: saturation moment per atom 1.05 μB (L21, spontaneous magnetisation at 4.2 or 5 K).", "Measured: volume 13.85 Å³/atom (diffraction).", "Measured: volume 13.91 Å³/atom (diffraction)."], "structure": {"cell": {"a": 6.019}, "sites": [["Ni", "8c", 0.25, 0.25, 0.25], ["Mn", "4a", 0, 0, 0], ["Sn", "4b", 0.5, 0.5, 0.5]], "relaxed_in": "r²SCAN", "before_relaxation": {"source": "a measured one from the Crystallography Open Database", "space_group": "Fm-3m", "cell": {"a": 6.06}, "sites": [["Ni", "8c", 0.25, 0.25, 0.25], ["Mn", "4a", 0, 0, 0], ["Sn", "4b", 0.5, 0.5, 0.5]]}}, "notes_on_the_results": {"notes": ["The formation energy is relative to ferromagnetic fcc Ni, antiferromagnetic δ-Mn (lower in r²SCAN than its usual form) and grey Sn.", "The relaxed crystal is itself among the listed phases, one from the Materials Project, and the Materials Project or the COD lists a sample in its space group."]}, "run_times": {"relaxation_and_ground_state": ["r²SCAN single point, 7 runs (spin-polarised): from 5 s (4 atoms, 6×6×6 k-mesh) to 29 s (8 atoms, 864 k-points) on 4 vCPUs, summing to 2.0 min.", "r²SCAN single point (16 atoms, 256 k-points, spin-polarised, light settings): 14 s on 16 vCPUs (AMD EPYC).", "r²SCAN relaxation, 2 runs (spin-polarised): 16 s (4 atoms, 9×9×9 k-mesh, 3 steps) and 83 s (8 atoms, 392 k-points, 7 steps) on 4 vCPUs (Intel Xeon).", "r²SCAN relaxation (4 atoms, 16×16×16 k-mesh, spin-polarised, 3 steps): 16 s on 16 vCPUs (Intel Xeon).", "r²SCAN single point with band energies (4 atoms, 16×16×16 k-mesh, bands at 145 k-points, spin-polarised): 28 s on 4 vCPUs (Intel Xeon).", "r²SCAN single point with density of states (4 atoms, 14×14×14 k-mesh, spin-polarised): 22 s on 4 vCPUs (Intel Xeon 6975P-C).", "r²SCAN+SOC single point with density of states (4 atoms, 14×14×14 k-mesh): 2.9 min on 4 vCPUs (Intel Xeon 6975P-C).", "Together these used 37 vCPU-minutes."]}}